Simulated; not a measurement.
{"step": "CHCH(CH)O* + O* → CHCH(C)O* + OH*", "face": "Ir(211)", "about": "Part of a network of reactions for the thermal atomic layer deposition of Ir on itself. The slab was cut from the crystal at rev-vdW-DF2's lattice (a = 3.859 Å), and is 8.5 Å thick, with its lowest 50% of atoms held. It has (111) terraces three atoms wide, between (100) steps. In rev-vdW-DF2's tests of this slab with Cl, CO and an adatom, a finer k-mesh than the energies' moved an energy of adsorption by up to 0.008 eV (0.4%), a wider cell (where the site was the same) by 0.009 eV (0.5%), and more held layers by 0.02 eV (1.2%), where the percentages are of those energies' mean size.", "method": "Plane-wave PAW DFT in our DFT code. rev-vdW-DF2 made the structures and vibrations, from starts that learned potentials proposed, and r²SCAN+rVV10, optB88-vdW and RPBE are single points on those structures. optB88-vdW is close kin to rev-vdW-DF2, so their agreement shows little, and RPBE has no dispersion, so it binds large fragments too weakly. A star marks what is adsorbed. Each fragment is alone in its cell on a clean face, where a film that grows is crowded and rough. Energies are electronic, with no zero-point energy unless they say so. The slab is Ir72, with its lowest 36 atoms held, in a cell of 1.09 nm² by 25 Å, with a dipole correction. Its k-mesh is 2×2 shifted for structures and 3×3 shifted for energies, which are extrapolated from a Gaussian smearing of 0.2 eV. Each energy had a search for lower electronic states. rev-vdW-DF2's also tested for a magnet, and the other methods have spin only where it found one. Wavenumbers are with the slab held still, so by the reduced mass the stretch of a bond to one of its atoms is too low, by up to about half where that atom is much the lighter. Reactants and products are each at their lowest found, and apart, from runs that aren't among those timed here. Atoms count as bonded within 1.22 times the sum of their covalent radii plus 0.1 Å, and hollows of different stacking aren't told apart.", "search": "The learned potential PET-MAD began 18 scans and 40 guesses with the bonds half made, and refined the lowest, which it also tried at 24 other places. Another learned potential climbed from 32 copies of the lowest tops. DFT tried 2 of the lowest paths, and a lower one may exist. Moves between sites and conformers are taken to be faster than the step. One calculator jumped between all these structures, which is the likely cause of any warning on its trajectory's energy.", "known_errors": ["Against 15 barriers of small molecules on Ru, Rh, Ir and NiAl, derived from measurements (three are those of functionals that match molecular beams, one of them RPBE), the mean absolute error was 0.41 eV (46% of the mean size) in rev-vdW-DF2, 0.50 (55%) in r²SCAN+rVV10, 0.35 (39%) in optB88-vdW and 0.16 (18%) in RPBE. On average rev-vdW-DF2 put the 7 from the gas 0.56 eV (77%) too low, the 5 splittings on the surface 0.29 eV (31%) too low and the 3 recombinations 0.28 eV (22%) too high. In rev-vdW-DF2, 29 differences between them of over 0.2 eV (0.87 on average) were 58% off, and 86% had the right sign. So rev-vdW-DF2 missed our pass mark (0.2 eV and 25%, with differences under 50% off and 85% right in sign). RPBE met it. Trends between faces are barely tested. No measured case had a halogen, a precursor or a large ligand, or was on Mo or a silicide.", "A random 162 steps were searched again on PET-MAD alone, about three times as hard and from another seed. In rev-vdW-DF2 its top was over 0.1 eV lower (about 14% of a typical barrier) in 24, and that much higher in 11. Only 10 of the lower ones were converged saddles that lead to the products, and those were at most 0.5 eV lower.", "As a test of the program alone, VASP made r²SCAN+rVV10 single points on the same structures for 1099 steps of smaller fragments without spin. Its barriers differed from our DFT code's by a mean 0.004 eV (0.6% of their mean size), and by at most 0.03."], "outcome": "The top is a saddle that was converged on DFT's forces, with a negative curvature along its mode. DFT relaxations from its two sides gave the structures before and after it. Those could stop at 0.05 eV/Å, so either may be a shelf and no true minimum.", "top_above_the_reactants_eV": {"rev-vdW-DF2": 1.65, "r²SCAN+rVV10": 1.69, "optB88-vdW": 1.74, "RPBE": 1.85, "range": "0.20 eV, 12% of their mean size (0.09 eV without RPBE)"}, "reaction_energy_eV": {"rev-vdW-DF2": 0.25, "r²SCAN+rVV10": 0.18, "optB88-vdW": 0.32, "RPBE": 0.15, "range": "0.17 eV, 76% of their mean size (0.14 eV without RPBE)", "signs": "agree"}, "rates": {"about": "By transition-state theory, at kT/h over the highest in free energy of the top and the two sides, with no tunnelling, diffusion or count of equivalent paths. Where two fragments meet, a constant is per site, and is to be multiplied by both coverages. The adsorbate's atoms vibrate harmonically on a rigid slab, with imaginary modes and those under 50 cm⁻¹ raised to that, which understates the entropy of what is loosely bound.", "°C": [200, 300, 400], "forward": {"rev-vdW-DF2_zero_point_change_to_the_top_eV": -0.15, "rev-vdW-DF2_prefactor_over_the_top_at_300_°C_per_s": "5.6e+12", "log10_rate_constant_per_s": {"rev-vdW-DF2": [-3.2, -0.4, 1.6], "r²SCAN+rVV10": [-3.7, -0.8, 1.3], "optB88-vdW": [-4.2, -1.2, 0.9], "RPBE": [-5.4, -2.2, 0.1], "range": [2.2, 1.8, 1.5], "range_without_RPBE": [1.0, 0.8, 0.7]}}, "backward": {"rev-vdW-DF2_zero_point_change_to_the_top_eV": -0.14, "rev-vdW-DF2_prefactor_over_the_top_at_300_°C_per_s": "2.0e+12", "log10_rate_constant_per_s": {"rev-vdW-DF2": [-1.1, 1.2, 2.9], "r²SCAN+rVV10": [-2.3, 0.2, 2.0], "optB88-vdW": [-1.3, 1.1, 2.7], "RPBE": [-4.3, -1.4, 0.7], "range": [3.2, 2.6, 2.2], "range_without_RPBE": [1.2, 1.0, 0.9]}}}, "in_rev-vdW-DF2": {"apart": {"CHCH(CH)O*": "C to 2 Ir (×2); O to 1 Ir", "O*": "O to 2 Ir", "CHCH(C)O*": "C to 3 Ir; C to 2 Ir; O to 1 Ir", "OH*": "O to 2 Ir"}, "along_the_path": {"before": {"eV_against_the_top_on_the_structures_mesh": -0.72, "parting_C5–H6_Å": 1.1, "forming_H6–O8_Å": 2.2, "bonded": "C to 2 Ir (×2); O to 1 Ir; O to 2 Ir"}, "top": {"eV_against_the_top_on_the_structures_mesh": 0.0, "parting_C5–H6_Å": 1.38, "forming_H6–O8_Å": 1.25, "bonded": "C to 2 Ir (×2); O to 1 Ir; O to 2 Ir"}, "after": {"eV_against_the_top_on_the_structures_mesh": -0.62, "parting_C5–H6_Å": 2.41, "forming_H6–O8_Å": 0.98, "bonded": "C to 2 Ir (×2); O to 1 Ir; O to 2 Ir"}}, "at_the_top": {"bonds_to_the_slab_Å": {"C1–Ir(s)": [2.06, 2.09], "C5–Ir(s)": [1.99, 2.03], "O7–Ir(s)": [2.02], "O8–Ir(s)": [2.01, 2.06]}, "own_bonds_Å": {"C1–H2": 1.1, "C1–C3": 1.55, "C3–H4": 1.11, "C3–C5": 1.51, "C5–H6": 1.38, "C3–O7": 1.41, "H6–O8": 1.25}, "bader_charge_e": -1.34, "bader_charges_e": {"C1": -0.25, "H2": 0.05, "C3": 0.54, "H4": 0.05, "C5": -0.41, "H6": 0.39, "O7": -0.89, "O8": -0.82}, "work_function_eV": {"clean": 5.53, "with_it": 5.41}, "d_band_centre_of_the_bonded_atoms_when_clean_eV": -2.09, "largest_move_of_a_slab_atom_Å": 0.1, "wavenumbers_cm-1": "1556i 205 295 329 342 394 422 458 503 518 595 635 709 821 864 915 990 1083 1089 1197 1231 1283 2881 2947", "structure_Å": "C1 0.00 0.00 0.79; H2 0.87 -0.29 1.41; C3 -0.67 1.27 1.38; H4 -0.85 1.12 2.46; C5 -1.95 1.52 0.63; H6 -2.91 2.48 0.91; O7 0.24 2.34 1.26; O8 -3.94 3.15 0.70; Ir(s) 0.40 0.21 -1.25; Ir(s) -1.07 -1.57 0.00; Ir(s) -1.70 1.95 -1.34; Ir(s) -3.18 0.10 -0.02; Ir(s) 0.75 2.80 -0.64; Ir(s) -3.79 3.69 -1.29; Ir(s) -5.30 1.83 0.01"}}, "run_times": ["a search for a fragment's poses with the learned potential PET-MAD (79 atoms): 521 s on 16 vCPUs (AMD EPYC).", "a search for a step's saddles with the learned potential PET-MAD (80 atoms): 1,413 s on 16 vCPUs (AMD EPYC).", "rev-vdW-DF2 search for a saddle and its ends in our DFT code, with the learned potential PET-MAD choosing the steps (80 atoms): 855 s on 16 vCPUs (AMD EPYC).", "rev-vdW-DF2 relaxation of a slab in our DFT code (72 atoms): 37 s on 16 vCPUs (AMD EPYC).", "rev-vdW-DF2 single point on a slab in our DFT code, with a search for lower electronic states, 3 runs (72 to 80 atoms): 23 to 1,148 s each on 16 vCPUs (AMD EPYC, Intel Xeon).", "r²SCAN+rVV10 single point on a slab in our DFT code, with a search for lower electronic states, 2 runs (72 to 80 atoms): 120 to 281 s each on 16 vCPUs (AMD EPYC).", "optB88-vdW single point on a slab in our DFT code, with a search for lower electronic states, 2 runs (72 to 80 atoms): 48 to 64 s each on 16 vCPUs (AMD EPYC).", "RPBE single point on a slab in our DFT code, with a search for lower electronic states, 2 runs (72 to 80 atoms): 37 to 84 s each on 16 vCPUs (AMD EPYC).", "searches for saddles and their ends with a learned potential, and not DFT (80 atoms): 23 s on one shared H100.", "rev-vdW-DF2 force constants of an adsorbate by finite differences in our DFT code, 2 runs (80 atoms): 532 to 660 s each on 16 vCPUs (AMD EPYC, Intel Xeon)."]}